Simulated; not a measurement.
{"formula": "KTbS2", "space_group": "R-3m", "property": "point defect", "of": {"defect": "Tm on Tb's site"}, "method": {"name": "r²SCAN+rVV10 supercell at one k-point, searched from several starting structures in PBEsol, corrected for its size, and set against HSE06's band edges, with the 4f electrons of Tm held in the core, as many as Tm³⁺ has", "program": "VASP 6.6.1, with our DFT code for the band edges and the permittivity, and pydefect 0.10.1 for the correction", "known_error": "This sort of defect wasn't checked systematically, but donors' levels deeper than 0.1 eV were 0.4 eV from measured ones on average, and anion vacancies' 0.6 eV; any level at which the 4f shell of Tm gains or loses an electron is missing, and so is any charge that needs one, and localised holes were up to 0.8 eV too deep; formation energies were 0.5 eV off for Schottky and Frenkel pairs, nearly all in halides, and a like calculation of neutral oxygen vacancies was 0.8 eV off."}, "notes": ["Charges from +2 to −2 were calculated, in a supercell of 48 atoms whose images lie 11.1 Å apart. There, at one mean-value k-point, away from Γ, VASP relaxed 15 defect structures with PBEsol, and then, with r²SCAN+rVV10, the best at each charge that the defect held. A relaxation stops, often at its first step in the second functional, once it is predicted to gain under 4 meV more in the first or 8 meV in the second, and that gain is counted. One that runs out of steps may have up to 50 meV left. The size correction (after Kumagai and Oba) uses a static permittivity of 7.0 to 13.4 by axis.", "The 4f electrons of Tm are held in the core, so any band edge, level or trapping that they would bring is left out.", "The remaining notes are on the crystal's structure and ground state.", "Tb is calculated as trivalent, with its 4f electrons held in the core, so their moment and levels are left out. Its PAW file is pslibrary's, regenerated with an added f projector that was set by agreement with VASP.", "The gap in r²SCAN+rVV10 is usually too narrow, but the 4f levels that are left out, above all Pr's and Tb's, can really lie inside a wide gap, and make the real one narrower still."], "caution": "Some of these results are doubtful; see the notes after them.", "values": {"host_band_gap_eV": 3.2, "stable_charges": [1, 0], "transition_levels": [{"charges": "+1/0", "above_valence_band_eV": 0.01, "below_conduction_band_eV": 3.19}], "formation_energy_with_fermi_level_at_valence_band_top_eV": {"+2": 0.54, "+1": 0.04, "0": 0.05}, "formation_energy_with_fermi_level_in_mid_gap_eV": 0.05, "growth_for_these_energies": {"favours_the_defect": "most", "chemical_potentials_from_elements_at_0_K_eV": {"Tm": -0.6, "Tb": -0.58}, "in_equilibrium_with": ["solid KTmS₂"]}, "unpaired_electrons_outside_4f_shells": {"+1": 1, "0": 0}}, "structure": {"cell": {"a": 4.037, "c": 21.801}, "sites": [["K", "3a", 0, 0, 0], ["Tb", "3b", 0, 0, 0.5], ["S", "6c", 0, 0, 0.2351]], "relaxed_in": "r²SCAN+rVV10", "starting_structure": "a measured one from the Crystallography Open Database"}, "ground_state": {"method": "r²SCAN+rVV10", "program": "our DFT code", "energy_above_hull_meV_per_atom": 0, "magnetic_order_without_4f_moments": "none"}, "notes_on_the_results": {"notes": ["Aligned by the mean electrostatic potential, HSE06's valence-band top lies 0.36 eV below r²SCAN+rVV10's, and its conduction-band bottom 0.22 eV above r²SCAN+rVV10's, whose gap is 2.62 eV with the supercell's settings. The 4f electrons of Tb are held in the core, so any band edge, level or trapping that they would bring is left out. Unless it is said below, a deep level stays put while those edges move, so its depth changes by that edge's shift.", "At the level (+1/0) the hole is localised on a pair of S that were 3.72 Å apart. Its energy is taken from the orbital that it empties, in the distorted cell with that orbital filled, since r²SCAN would spread it out, and moves with the valence-band top from r²SCAN to HSE06. In our tests holes that spread this far over their neighbours came out 0.2 to 0.3 eV too deep in a cell of the usual size.", "At a charge of 0, it has 6 S at 2.73 Å, where Tb had 6 S at 2.77 Å. At a charge of +1 the defect has the localised hole. It is shared by two S, which close from 3.72 to 3.45 Å and hold 29% of its orbital each.", "At a charge of +2 it or the atoms near it can rearrange, but the best such structure that was found misses being stable by 0.51 eV where it comes nearest: it has 6 S at 2.56 to 2.73 Å, where Tb had 6 S at 2.77 Å, and lies 0.4 Å off the site, and 2 S atoms have moved 0.8 Å towards the defect's site, and two S have formed a bond of 2.15 Å.", "These further numbers aren't settled. The distortion that traps the hole costs 0.52 eV, so that its light would peak at 2.67 eV.", "At a charge of +1 the hole is no deeper than so loose a carrier can come out too deep, so it may not be localised at all. The level (+1/0) lies so near the valence-band top that the charge +1 may not be stable. An electron that might trap itself beside it wasn't sought. Only the nearest neighbours are listed, so longer bonds may be left out. HSE06 often makes so wide a gap too narrow, by a few tenths of an eV or, in the widest, by over 2 eV, so levels may lie further from one edge or both than is given, and one just inside the true gap may be missed. The edges' error also passes into the formation energies of charged states, and of those with a shallow or localised carrier."]}, "run_times": {"this_property": ["Our DFT code, r²SCAN single point, 2 runs (4 atoms): 6 s (108 k-points) and 8 s (400 k-points) on 4 vCPUs (AMD EPYC).", "Our DFT code, r²SCAN single point with band energies, 3 runs (4 atoms): from 5 s (108 k-points, bands at 8 k-points) to 7 s (196 k-points, bands at 4 k-points) on 4 vCPUs (AMD EPYC), summing to 19 s.", "Our DFT code, HSE06 single point (4 atoms, 108 k-points): 12 s on 16 vCPUs (AMD EPYC).", "Our DFT code, r²SCAN DFPT Γ-point phonons, permittivity and Born charges with their ground state (4 atoms, 108 k-points, 256-point k-mesh for the field's response in a reduced basis, 400-point k-mesh for the sum of the electric susceptibility): 2.7 min on 4 vCPUs (AMD EPYC).", "pydefect, finite-size charge corrections, 16 runs: 2 to 5 s each on 4 vCPUs (AMD EPYC), summing to 47 s.", "Its runs, timed or not, include those on the perfect crystal, and any on an element, but not those behind its hull of competing phases."]}}